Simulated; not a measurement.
{"what": "The least recoil energy that knocks MoH off a surface, as in sputtering and in the ion step of plasma atomic layer etching", "surface": "bare Mo(110), then modified (added H: 9 in the cell, or 10.7 per nm²)", "kick": "It's given to the group MoH, led by its Mo, with ligands that it shared with its neighbours, along the outward normal.", "series": "Other records change the material, its ending, the modifier, its coverage, the kicked atoms or the angle.", "method": "Born–Oppenheimer molecular dynamics in plane-wave PAW DFT, with r²SCAN in VASP, a cutoff of 400 eV and no dipole correction. It has a shifted 2×2 mesh, Gaussian smearing of 0.2 eV, whose free energy it follows, and the PAW files H and Mo.", "search": "The kicked atoms are given one common velocity, and the rest start still, at 0 K. Velocity Verlet moves them on VASP's forces, with no thermostat and a time step that keeps each move under about 0.1 Å. As bonds stretch, the electrons are solved again from spin-polarised starts, and a lower state is taken. A trial near the threshold then goes back to about where that state became the lower. The energy that it still gains is added to the outward motion of the kicked atoms and their ligands. A trial ends once the leading atom has turned back, or has come clear, with whatever it carries, by 2.5 Å more than the covalent radii's sum and at least 4 Å, or by 0.8 Å less once it's over the whole slab and pulled by under 0.2 eV/Å. One that does neither in 1.6 ps or 700 steps, or that nears the slab's next image, counts as not leaving. One that is clear counts as leaving if it has energy to spare. That is its kinetic energy along the normal, less the binding that remains and the numerical drift of the total energy, of which a hot molecule, or one with atoms that weren't kicked, is charged only its rise's share. The binding comes from the slab and the fragment calculated apart, each neutral and as it stands. Kicks are tried until one that takes it off and one that doesn't lie within 6%. That assumes that a stronger kick never does less, which can fail where the atom runs into others or can take them with it. Where that seemed likely, a weaker kick was tried too.", "limits": "This is one site and one direction, and counts only the first flight. What leaves is taken to be neutral, and the electrons stay in their lowest state that was found. Their total spin is free to change, which a real flight may be too quick for, and would then cost more. There are no vibrations, which would spread the threshold, and no spin–orbit coupling, which would lower it for a heavy open-shell atom. It isn't the ion energy at which sputtering begins, since an ion passes on only part of its energy, and that has to be turned outwards.", "check_against_measurements": "Three thresholds in r²SCAN were checked against electron-beam damage. A threshold's largest part is the energy to free an atom, which was checked by 24 elements' cohesive energies, without zero-point or spin–orbit terms. In r²SCAN those are a mean of 0.36 eV (6%) off, and the differences between elements 0.51 eV (25%), of which 94% have the right sign. The three thresholds meet the marks that were set beforehand, but those differences miss theirs, of 20%, so a comparison between elemental solids is rough. Mo's own cohesive energy is 5.70 eV, 16.5% under the measured one (Kittel, 2005). Its bonds to other elements weren't checked.", "slab": "Mo₆₀H₉, over 84 Å². The slab was cut from the bulk crystal, with 5 atomic layers. The lowest 2 are held at the bulk's places. The modified layer is the lowest, in r²SCAN+rVV10 in our DFT code, of those that learned potentials proposed after 11,520 trial structures. A plasma leaves a layer that is less ordered, and often thicker. Its lattice is r²SCAN+rVV10's, from our DFT code. Its free atoms were relaxed in r²SCAN in VASP, to a largest force of 0.04 eV/Å.", "threshold_in_r²SCAN": {"eV": 8.49, "between_eV": [8.45, 8.915], "found": "where the spare energy vanishes, by interpolation", "the_Mo_leaves_just_above_it_as": "Mo"}, "the_kicked_atoms": {"about": "In r²SCAN, before the kick. Bonds are judged by distance, up to 1.25 times the covalent radii's sum, but none is counted between a compound's cations, and only one for an H on a non-metal. Bader's charges scatter by about 0.1 e between like atoms.", "kicked_mass_Da": 97.0, "depth_of_the_Mo_under_the_highest_atom_Å": 1.06, "bonds_to_the_rest_Å": {"Mo–Mo": [2.7, 2.7, 2.71, 2.71, 2.73, 2.73, 3.1, 3.13, 3.14, 3.15], "Mo–H": [1.98, 1.99], "H–Mo": [2.02, 2.02]}, "bonds_within_the_group_Å": {"Mo–H": [1.91]}, "in_the_way": "Going straight, a kicked Mo would pass 1.68 Å from H 53. They're 1.98 Å apart at rest, and their covalent radii sum to 1.85.", "Bader_charges_e": {"the_kicked_Mo": 0.35, "the_whole_group": -0.07, "mean_of_the_atoms_that_hold_it": {"H": -0.42, "Mo": 0.16}}}, "frozen_removal_energy": {"about": "The energy to take the kicked atoms far away with every atom frozen, theirs and the slab's, as single points on the r²SCAN structure. The slab and the free atoms are each neutral, and each the lowest that a few starting spins led to. The other methods start from r²SCAN's electronic states, and only rVV10 has long-range dispersion. Nothing relaxes, so it's more than a desorption energy.", "eV": {"r²SCAN": 8.62, "r²SCAN+rVV10": 9.05, "PBEsol": 10.16, "RPBE": 7.96}, "the_methods": "agree that it costs energy", "spread_eV": 2.2, "spread_%_of_r²SCAN's": 25.5, "moments_in_r²SCAN_μB": {"free MoH": 5, "the slab that is left": 0.0}}, "trials_in_r²SCAN": [{"kick_eV": 8.45, "outcome": "Mo comes clear, but would fall back", "kicked_atoms_that_the_Mo_left_behind": ["H"], "after_fs": 280, "steps_calculated": 134, "highest_rise_of_the_group's_centre_Å": 4.53, "kinetic_energy_along_the_normal_eV": 0.13, "binding_that_remains_eV": 0.15, "spare_eV": -0.04, "gained_by_changes_of_spin_state_eV": 0.01, "drift_of_the_total_energy_%_of_the_kick": 0.2}, {"kick_eV": 8.915, "outcome": "Mo leaves", "kicked_atoms_that_the_Mo_left_behind": ["H"], "after_fs": 219, "steps_calculated": 104, "highest_rise_of_the_group's_centre_Å": 4.62, "kinetic_energy_along_the_normal_eV": 0.6, "binding_that_remains_eV": 0.14, "spare_eV": 0.44, "gained_by_changes_of_spin_state_eV": 0.02, "drift_of_the_total_energy_%_of_the_kick": 0.1}, {"kick_eV": 12.37, "outcome": "Mo leaves", "kicked_atoms_that_the_Mo_left_behind": ["H"], "after_fs": 126, "steps_calculated": 65, "highest_rise_of_the_group's_centre_Å": 4.61, "kinetic_energy_along_the_normal_eV": 4.3, "binding_that_remains_eV": 0.15, "spare_eV": 4.13, "gained_by_changes_of_spin_state_eV": 0.02, "drift_of_the_total_energy_%_of_the_kick": 0.2}], "the_slowest_flight_that_left": {"about": "In r²SCAN, after the kick of 8.915 eV. The rise, the kinetic energy and the pull are along the normal, for the centre of mass of the kicked atoms with any ligands that hung on them, less any that have broken away. Their moment is that within the PAW spheres, which hold only part of it.", "columns": ["fs", "rise_Å", "kinetic_energy_eV", "the_cell's_potential_energy_eV", "pull_back_eV_per_Å", "moment_μB"], "rows": [[13.89, 0.57, 7.55, 1.19, 3.42, 0.0], [27.09, 1.05, 6.03, 2.49, 2.85, 2.12], [40.98, 1.51, 5.06, 3.59, 1.9, 2.76], [57.6, 2.0, 3.82, 4.73, 2.43, 3.53], [77.4, 2.51, 2.68, 5.86, 2.38, 3.94], [101.6, 3.0, 1.7, 6.94, 0.85, 4.31], [132.98, 3.52, 1.05, 7.52, 0.47, 4.45], [170.59, 4.02, 0.74, 7.75, -0.05, 4.52], [207.7, 4.5, 0.62, 7.84, 0.23, 4.55]], "hardest_pull_eV_per_Å": 3.44, "at_a_rise_of_Å": 0.48, "as_Mo_comes_clear": {"angle_from_the_normal_deg": 22, "kinetic_energy_of_its_sideways_motion_eV": 0.09, "kinetic_energy_of_the_slab_eV": 0.41, "largest_move_of_an_atom_of_the_slab_Å": 0.33}}, "tests_of_the_method": {"The frozen removal energy in r²SCAN on a shifted 4×4 mesh": {"eV": 8.57, "difference_eV": -0.05, "difference_%": -0.6}}, "structure": {"about": "In Å, with atoms counted from 0.", "cell": [[10.428, 0.0, 0.0], [-3.792, 8.044, 0.0], [0.0, 0.0, 23.9]], "symbols": ["Mo", "Mo", "Mo", "Mo", "Mo", "Mo", "Mo", "Mo", "Mo", "Mo", "Mo", "Mo", "Mo", "Mo", "Mo", "Mo", "Mo", "Mo", "Mo", "Mo", "Mo", "Mo", "Mo", "Mo", "Mo", "Mo", "Mo", "Mo", "Mo", "Mo", "Mo", "Mo", "Mo", "Mo", "Mo", "Mo", "H", "H", "H", "Mo", "Mo", "Mo", "Mo", "Mo", "Mo", "Mo", "Mo", "Mo", "Mo", "Mo", "Mo", "H", "H", "H", "Mo", "Mo", "Mo", "Mo", "Mo", "Mo", "Mo", "Mo", "Mo", "Mo", "Mo", "Mo", "H", "H", "H"], "positions": [[-0.474, 4.692, 2.0], [0.0, 7.373, 2.0], [1.422, 0.67, 2.0], [1.896, 3.352, 2.0], [2.37, 6.033, 2.0], [4.266, 2.011, 2.0], [4.74, 4.692, 2.0], [5.214, 7.373, 2.0], [6.636, 0.67, 2.0], [7.11, 3.352, 2.0], [-2.844, 6.033, 2.0], [-0.948, 2.011, 2.0], [0.948, 5.362, 4.223], [5.214, 0.0, 4.223], [2.844, 1.341, 4.223], [3.318, 4.022, 4.223], [3.792, 6.703, 4.223], [5.688, 2.681, 4.223], [6.162, 5.362, 4.223], [0.0, 0.0, 4.223], [8.058, 1.341, 4.223], [-1.896, 4.022, 4.223], [-1.422, 6.703, 4.223], [0.474, 2.681, 4.223], [2.371, 6.033, 6.448], [6.636, 0.672, 6.452], [4.264, 2.011, 6.449], [4.741, 4.692, 6.446], [3.8, 6.686, 8.682], [8.065, 1.331, 8.68], [5.688, 2.683, 8.695], [6.164, 5.35, 8.68], [5.215, 7.338, 10.838], [-0.934, 1.985, 10.88], [7.143, 3.335, 10.84], [-2.812, 5.958, 10.824], [6.385, 8.575, 11.917], [-2.618, 1.892, 11.936], [-4.538, 5.904, 11.936], [7.111, 3.352, 6.448], [11.375, -2.009, 6.452], [9.004, -0.671, 6.449], [9.481, 2.011, 6.446], [8.54, 4.005, 8.682], [12.804, -1.35, 8.68], [10.428, 0.001, 8.695], [10.904, 2.669, 8.68], [9.955, 4.657, 10.838], [3.806, -0.696, 10.88], [11.883, 0.654, 10.84], [1.928, 3.276, 10.824], [11.124, 5.894, 11.917], [2.122, -0.789, 11.936], [0.202, 3.223, 11.935], [8.059, 8.714, 6.448], [12.323, 3.353, 6.452], [9.952, 4.692, 6.449], [10.429, 7.373, 6.446], [9.488, 9.368, 8.682], [13.752, 4.013, 8.68], [11.376, 5.364, 8.694], [11.852, 8.031, 8.68], [10.903, 10.02, 10.838], [4.754, 4.666, 10.88], [12.831, 6.016, 10.84], [2.876, 8.639, 10.824], [12.072, 11.257, 11.917], [3.07, 4.573, 11.936], [1.15, 8.585, 11.935]], "held_atoms": [0, 1, 2, 3, 4, 5, 6, 7, 8, 9, 10, 11, 12, 13, 14, 15, 16, 17, 18, 19, 20, 21, 22, 23], "kicked_atoms": [33, 36], "direction_of_the_kick": [0, 0, 1], "moves_of_over_0.2_Å_by_the_end_of_the_trial_at_8.915_eV": {"Mo 33": [-0.3, 0.58, 4.62], "H 36": [0.13, -0.29, -0.11]}}, "run_times": ["r²SCAN relaxation in VASP (69 atoms): 983 s on 32 vCPUs (AMD EPYC).", "single point in VASP (r²SCAN), 7 runs (67 to 69 atoms): 227 to 862 s each on 32 vCPUs (AMD EPYC, Intel Xeon).", "single points of a free atom or molecule in VASP, in several spin states (r²SCAN), 2 runs (1 to 2 atoms): 217 to 260 s each on 16 vCPUs (AMD EPYC).", "a leg of a r²SCAN trajectory in VASP, 10 runs (69 atoms): 1,210 to 4,915 s each on 32 vCPUs (AMD EPYC, Intel Xeon).", "single points in VASP (r²SCAN, r²SCAN+rVV10, PBEsol, RPBE), 2 runs (67 to 69 atoms): 500 to 525 s each on 32 vCPUs (AMD EPYC).", "single points of a free atom or molecule in VASP, in several spin states (r²SCAN, r²SCAN+rVV10, PBEsol, RPBE) (2 atoms): 306 s on 16 vCPUs (AMD EPYC).", "r²SCAN single point in VASP, with Bader's charges by critic2 (69 atoms): 396 s on 32 vCPUs (Intel Xeon)."]}